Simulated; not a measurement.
{"formula": "LuPtP", "space_group": "P-6m2", "property": "plasma frequency and Fermi velocity", "method": {"name": "r²SCAN", "program": "The DFT code and BoltzTraP2 26.3.1", "known_error": "In our tests on 28 metals, its plasma frequencies missed the measured ones by 13% in the median and were mostly too high, most of all in the magnets Fe and FeSn, at 1.7 and 2.6 times the measured."}, "notes": ["BoltzTraP2 interpolated the bands from 270 irreducible k-points. The sums over the Fermi surface are at 300 K, without spin–orbit coupling. The plasma frequency is Drude's, unscreened. All electrons are taken to have one mean free path λ, which isn't calculated. Correlations that make electrons heavier are left out."], "structure": {"cell": {"a": 4.068, "c": 3.803}, "sites": [["Lu", "1a", 0, 0, 0], ["Pt", "1d", "1/3", "2/3", 0.5], ["P", "1f", "2/3", "1/3", 0.5]], "relaxed_in": "r²SCAN", "starting_structure": "a calculated one from the Materials Project"}, "values": {"plasma_frequency_eV": 4.64, "rms_fermi_velocity_1e5_m_per_s": 6.81, "resistivity_times_mean_free_path_1e-16_ohm_m2": 16.4, "lowest_plasma_frequency_eV": 4.56, "highest_plasma_frequency_eV": 4.78, "resistivity_times_mean_free_path_along_best_axis_1e-16_ohm_m2": 14.3, "resistivity_times_mean_free_path_along_worst_axis_1e-16_ohm_m2": 17.7}, "ground_state": {"method": "r²SCAN", "program": "dft", "energy_above_hull_meV_per_atom": 0, "magnetic_order": "none"}, "notes_on_the_results": {"notes": ["The plasma frequency is 4.56 eV in the ab plane and 4.78 along c, with a root mean square of 4.64.", "The resistivity times λ is 17.7 × 10⁻¹⁶ Ω m² in the ab plane and 14.3 along c, with a harmonic mean of 16.4."]}, "run_times": {"this_property": ["r²SCAN single point with band energies, 3 runs (3 atoms, 10×10×10 k-mesh): from 12 s (bands at 133 k-points) to 14 s (bands at 320 k-points) on 4 vCPUs (AMD EPYC), summing to 40 s.", "BoltzTraP2, band interpolation and Boltzmann transport, 2 runs (3 atoms, 3 bands): 8 s (133 irreducible k-points) and 8 s (270 irreducible k-points) on 4 vCPUs (Intel Xeon).", "Together these used 3.7 vCPU-minutes."]}}